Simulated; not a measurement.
{"formula": "Mg2AgAu", "space_group": "Fm-3m", "property": "Bader charges", "method": {"name": "r²SCAN, with Bader's analysis of the density", "program": "our DFT code", "known_error": "In our tests on over 100 crystals, our DFT code's and VASP's mean charges of an element differed by 0.01 e in the median, and by about 0.3 e at most, in perchlorates, where our DFT code's match a calculation with all the electrons."}, "notes": ["A Bader charge is not an oxidation state: in a salt it's usually smaller, and in an alloy it also counts how the atoms share the space.", "Our own script averages the atoms' charges, and gives any maximum of the density on a bond between two like atoms of a non-metal or metalloid to those atoms.", "Electrons between the atoms, as in an electride, count as an atom's unless the density has a maximum there.", "The values leave out spin–orbit coupling."], "values": {"mean_charges_e": {"Mg": 1.59, "Ag": -1.09, "Au": -2.09}, "mean_basin_volumes_Å3": {"Mg": 5.9, "Ag": 25.9, "Au": 32.9}}, "structure": {"cell": {"a": 6.56}, "sites": [["Mg", "8c", 0.25, 0.25, 0.25], ["Ag", "4a", 0, 0, 0], ["Au", "4b", 0.5, 0.5, 0.5]], "relaxed_in": "r²SCAN", "starting_structure": "a calculated one from the Open Quantum Materials Database"}, "ground_state": {"method": "r²SCAN", "program": "our DFT code", "energy_above_hull_meV_per_atom": 0, "magnetic_order": "none"}, "notes_on_the_results": {"notes": ["The remaining notes are on the crystal's structure and ground state.", "The crystal's relaxation began in space group I4/mmm with 4 atoms in the primitive cell, and ended within 0.03 Å of the higher symmetry of space group Fm-3m."]}, "run_times": {"this_property": ["Our DFT code, r²SCAN single point with Bader charges (4 atoms, 14×14×14 k-mesh): 19 s on 4 vCPUs (Intel Xeon)."]}}